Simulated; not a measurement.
{"material": "amorphous Si₆₇Al₃₃ oxynitride with 65% N", "nominal_atomic_percent": {"Al": 13.84, "N": 37.75, "O": 20.32, "Si": 28.09}, "how_its_cells_were_made": "The learned potential PET-MAD-S 1.6 cooled 6 melts of about 100 atoms (starting temperature 3700 to 4300 K) at 81 to 95 K/ps, with its pressure corrected to DFT's, to 45% of their starting temperature, and then to 300 K in a few ps. VASP, in r²SCAN+rVV10 without spin, then relaxed each glass's atoms and volume at 0 K. Springs kept the hot anions from pairing. So fast a quench leaves more disorder than a real glass has, and the composition may really crystallise or unmix.", "cell": "Number 6 of 6. One cell's values scatter about the glass's.", "atoms_in_the_cell": {"Al": 14, "N": 38, "O": 20, "Si": 28}, "structure": {"method": "A learned potential's quench, last relaxed in r²SCAN+rVV10 by our DFT code.", "cubic_cell_side_angstrom": 10.571, "positions_angstrom": {"Al": [[5.67, 2.16, 3.29], [10.51, 8.21, 3.6], [3.41, 3.79, 10.35], [2.13, 1.99, 5.87], [9.21, 5.89, 1.46], [2.8, 3.92, 3.03], [5.54, 8.21, 8.54], [8.15, 1.64, 7.45], [1.51, 5.94, 0.86], [0.29, 5.53, 3.63], [3.89, 7.08, 0.12], [2.78, 6.27, 8.54], [7.31, 0.05, 10.17], [2.98, 7.41, 3.96]], "N": [[10.44, 5.94, 0.17], [3.56, 5.61, 4.0], [1.39, 3.15, 7.11], [6.84, 8.99, 9.54], [6.33, 1.65, 10.44], [9.32, 2.06, 3.73], [6.25, 7.66, 6.82], [9.47, 6.72, 3.16], [6.3, 1.71, 7.63], [7.03, 2.83, 2.36], [2.7, 5.51, 6.88], [6.22, 4.58, 0.28], [1.23, 7.39, 8.64], [4.16, 0.82, 9.1], [2.67, 10.51, 0.86], [8.6, 0.49, 6.08], [0.12, 4.91, 5.33], [2.74, 5.44, 10.23], [8.07, 5.81, 5.64], [0.52, 9.27, 2.19], [8.7, 2.96, 0.61], [3.11, 2.88, 1.31], [10.46, 5.17, 7.87], [4.45, 0.88, 2.83], [7.68, 6.78, 0.86], [5.39, 5.22, 5.73], [0.72, 0.8, 5.46], [3.77, 7.65, 5.59], [3.82, 1.27, 6.3], [6.62, 5.62, 3.16], [8.46, 9.4, 0.97], [2.29, 10.02, 8.44], [4.66, 3.56, 9.03], [4.73, 6.52, 9.03], [3.31, 8.93, 3.04], [1.82, 2.71, 4.09], [6.48, 1.73, 4.87], [9.02, 3.24, 7.15]], "O": [[4.11, 8.75, 9.96], [9.97, 9.03, 4.97], [4.73, 9.51, 7.3], [9.46, 4.43, 2.57], [5.92, 9.38, 2.12], [4.91, 6.66, 1.43], [5.36, 9.61, 4.72], [2.32, 7.62, 1.01], [0.16, 2.59, 9.4], [8.64, 1.01, 9.21], [1.49, 5.01, 2.37], [9.03, 7.43, 9.13], [7.46, 8.08, 3.71], [4.66, 3.56, 3.53], [6.82, 5.22, 8.06], [10.43, 9.62, 7.47], [7.9, 10.56, 3.34], [10.26, 0.91, 0.83], [1.27, 7.12, 3.93], [0.2, 9.4, 10.04]], "Si": [[10.1, 10.23, 6.01], [1.24, 4.79, 6.61], [4.73, 9.8, 3.2], [8.71, 3.0, 2.39], [3.35, 1.3, 1.65], [3.61, 0.16, 7.61], [8.06, 1.04, 4.58], [5.37, 2.0, 9.07], [10.4, 6.49, 9.15], [7.99, 8.02, 10.29], [6.95, 3.02, 0.67], [6.34, 5.93, 1.42], [7.95, 6.53, 3.96], [6.64, 6.03, 6.62], [3.29, 10.16, 9.88], [10.18, 9.85, 0.9], [0.37, 1.89, 4.24], [0.88, 9.05, 8.58], [9.59, 1.89, 10.29], [2.17, 9.08, 1.81], [3.82, 5.96, 5.74], [10.53, 3.34, 7.99], [5.24, 5.03, 4.02], [9.3, 4.81, 6.35], [5.62, 5.01, 9.19], [5.5, 1.59, 6.19], [7.48, 9.23, 2.54], [5.12, 8.55, 5.95]]}}, "density": {"method": "The volume that VASP's r²SCAN+rVV10 gave after the learned potential's quench.", "known_error": "It was 4% from the measured density (root mean square) in 45 oxide glasses and dense films.", "g_per_cm3": 2.83}, "thermal_conductivity": {"method": "Calculated by the harmonic theory of Allen and Feldman, in r²SCAN+rVV10 without spin, by our plane-wave PAW DFT code. That relaxed the cell's atoms again at its volume, to 0.003 eV/Å, and found its force constants by perturbation theory, at 500 eV and Γ. They were interpolated to 4×4×4 wavevectors, with the long-ranged forces of the Born charges. A mode's diffusivity sums its couplings to the others by the heat flux, and we gave that sum's delta function a Gaussian's standard deviation of 1.7 meV, which is four spacings of the lower half of the modes. The modes have Bose–Einstein statistics, and the structure is frozen at every temperature. Anharmonicity, the long free paths of sound waves, any electrons' heat and a film's interfaces are left out.", "known_error": "It usually reads low, and it failed its check on films. For about 55 bulk oxide glasses at room temperature, it gave a median 0.8 of the measured value, and 0.65 to 1.1 for eight in ten. About a quarter of those were measured as diffusivities, which we multiplied by our own heat capacities. For 19 oxide and nitride films the median was 0.8 too, but that range was 0.5 to 1.6, and it predicted the changes between one laboratory's films no better than assuming none. In–Zn and In–Ga–Zn oxides read 0.45 to 0.75, and no oxide of Hf or Zr could be checked. Other temperatures are nearly unchecked, and the cold values can be much lower still, as Si₃N₄'s was at 100 K.", "cautions": ["Some of these results are doubtful; see the notes after them."], "at_300_k_w_per_m_k": 1.29, "along_x_y_and_z_at_300_k_w_per_m_k": [1.25, 1.29, 1.33], "by_temperature_w_per_m_k": {"100 K": 0.504, "150 K": 0.792, "200 K": 1.01, "250 K": 1.17, "300 K": 1.29, "400 K": 1.45, "500 K": 1.54, "600 K": 1.61}, "notes_on_the_results": {"cautions": ["In this cell, halving or doubling the Gaussian changes the value at 100 K by 15%."]}}, "dielectric_response": {"method": "Perturbation theory in r²SCAN+rVV10 by our DFT code, on a shifted 2×2×2 mesh, with the ions' part from the harmonic modes at Γ. One soft mode can dominate that part in a cell.", "known_error": "These weren't themselves checked against measurements. In 356 oxide cells both constants were a median 2% above those of a method in VASP, whose static constant erred by about 25% against measured oxides. That one was 1.6 to 1.8 times too high for five of nine films with much La or Zr, and only 0.4 to 0.6 of the four highest measured constants, those of Nb₂O₅, SrTa₂O₆, LaLuO₃ and a bismuth borate.", "electronic_dielectric_constant": 3.45, "static_dielectric_constant": 6.94, "mean_born_charges_e": {"Al": 2.73, "N": -2.27, "O": -1.99, "Si": 3.13}}, "run_times": ["r²SCAN+rVV10 relaxation, perturbation theory with a field and Allen–Feldman sums in our DFT code (100 atoms): 315 s on 16 vCPUs (AMD EPYC)."]}